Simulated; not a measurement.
{"material": "amorphous SiO₂/largely crystalline HfO₂ with an oxide layer of 75% Rb and 25% U", "family": "dipole layers between amorphous silica and largely crystalline hafnia", "design": {"dopant": "Rb", "codopant": "U", "share": 25}, "added_cations_1e14_per_cm2": {"Rb": 5.44, "U": 1.81}, "method": "Learned potentials made this structure. NEP89 quenched the two films, and PET-MAD relaxed them, and then, with every mass set to 25 u, melted the middle of the stack at 5000 K, held it at 3200 K for 4.5 ps, cooled it to 1400 K in 9 ps and then to 100 K, and relaxed it. r²SCAN at 500 eV (PAW, Γ point, dipole correction) then relaxed it for up to 12 steps, towards 0.12 eV/Å. Atoms tagged 0 stayed where the potentials put them, and those tagged 2 moved as one body. The undoped stacks' and crystalline oxides' values were calculated beforehand in the DFT code, with the same PAW files. A threshold shift is the vacuum step of a blank, which is the same stack with a layer of HfO₂, less this stack's.", "check_against_measurements": "This method missed its check: for six elements, differences between mean shifts were 0.32 V off, where 0.25 was allowed and predicting no change gives 0.44. That supports a large change's direction, and not its size. The other quantities are unchecked. No measured shift was compared for Rb. No measured shift was compared for U.", "limits": "There is no silicon channel, gate metal or fixed charge, and the layer was put at the interface by hand. The potentials have no explicit long-range electrostatics. PET-MAD's energies favour large dipoles more than r²SCAN's do, so it probably exaggerates differences between layers. The slab's free faces can set its gap. The melt's height is fixed by an assumed volume for each oxide, which the added thickness mostly repeats.", "note": "This is one small glass. Its step scatters from glass to glass by 0.6 to 1.2 V, depending on the layer, so only the mean of many is a prediction. A state's shares are as the DFT code divides it among the atoms, and another division would give other shares.", "zero_of_the_shifts": "The blank only adds HfO₂ to HfO₂, which should shift nothing, yet its vacuum step lies 0.26 ± 0.05 V from that of the stack with no layer, for an unknown cause. So the zero of these shifts is unsure by about that much, and those from the blank were mostly more negative than the measured ones.", "threshold_shift_of_all_cells_V": {"mean": -1.321, "standard_error": 0.109, "cells": 113, "mean_from_the_stack_with_no_layer": -1.048}, "r2SCAN": {"vacuum_step_hafnia_less_silica_eV": 0.011, "slab_gap_eV": 1.615, "highest_filled_state_shares": {"Si": 0.0, "O": 0.94, "Hf": 0.05, "Rb": 0.01, "U": 0.0}, "lowest_empty_state_shares": {"Si": 0.0, "O": 0.11, "Hf": 0.0, "Rb": 0.0, "U": 0.89}, "threshold_shift_V": -1.407, "largest_force_left_eV_per_angstrom": 0.108, "dopants": {"Rb": {"effective_coordination_number": 5.81, "oxygen_bond_angstrom": 2.888, "share_of_its_oxygens_on_Si": 0.42, "share_of_its_oxygens_on_Hf": 0.55}, "U": {"effective_coordination_number": 4.35, "oxygen_bond_angstrom": 2.007, "share_of_its_oxygens_on_Si": 0.5, "share_of_its_oxygens_on_Hf": 0.2}}, "Si_O_Si_bridges": 45, "oxygens_on_one_Si": 7, "O_O_bonds": 0}, "structure_from_the_learned_potentials": {"cell_angstrom": [10.5, 10.5, 30.0], "elements": "Si O O Si O O O O O O O O O O Si O O O O Si O Si O Si O O O Si O O Si O Si Si O O O O O Si O O Si Si Si Si Si O O O O O O Si Si O O O Si Si Si Si O O O O O O Si Si O O O O Hf O O Hf Hf O O Hf O O O O O Hf Hf O O Hf Hf O O Hf O O O O O Hf O O O Hf Hf Hf O O Hf O O O Hf O O O O O O O O Hf O Hf Hf Hf Hf O O O O O O O O Hf Hf Hf Hf O O O O O O Rb O U O O Rb Rb O U O Rb Rb Rb O", "tags": "10011111001101001000000010101101100110010001010000011001001111001111100122122122222111111222112121112121222112121222112211221121211122121222111111111111111111111", "positions_angstrom": [[5.404, 5.049, 10.069], [6.033, 1.217, 6.477], [3.886, 8.082, 8.793], [4.714, 6.961, 12.384], [1.668, 0.819, 12.784], [1.028, 8.802, 12.472], [9.762, 0.764, 10.192], [6.78, 4.279, 10.561], [4.447, 2.524, 8.204], [1.002, 2.716, 5.44], [3.534, 2.884, 12.606], [7.949, 2.078, 11.558], [8.086, 0.843, 8.163], [1.572, 7.858, 10.008], [3.244, 1.565, 8.734], [6.092, 9.52, 8.009], [1.492, 3.919, 11.407], [9.304, 9.105, 8.212], [6.905, 5.936, 6.206], [1.547, 9.244, 6.044], [5.449, 5.414, 8.456], [9.769, 4.477, 8.673], [0.288, 3.91, 7.573], [2.596, 6.413, 6.167], [7.056, 0.011, 12.43], [10.462, 9.365, 5.765], [7.936, 9.803, 10.321], [6.982, 0.121, 7.18], [0.638, 6.344, 12.021], [4.023, 4.296, 10.445], [2.14, 1.703, 6.055], [9.276, 4.404, 11.735], [4.912, 4.844, 14.878], [4.805, 9.402, 8.98], [7.857, 9.764, 6.111], [8.909, 3.342, 9.401], [5.026, 5.808, 16.255], [8.753, 5.523, 7.983], [1.642, 5.239, 5.569], [2.967, 3.279, 11.166], [5.622, 3.816, 6.305], [9.032, 7.354, 6.148], [8.516, 5.862, 6.419], [8.444, 0.453, 11.465], [4.952, 2.414, 6.653], [0.52, 10.234, 13.096], [9.152, 8.893, 6.577], [4.192, 6.049, 6.148], [2.104, 0.169, 5.503], [2.278, 7.878, 5.462], [9.487, 4.816, 5.558], [2.812, 1.99, 10.206], [7.07, 0.099, 15.33], [5.515, 5.344, 6.82], [2.284, 7.912, 8.544], [5.178, 9.666, 10.556], [2.138, 6.531, 7.722], [2.01, 1.713, 7.691], [8.928, 10.392, 9.156], [1.634, 7.596, 11.624], [0.274, 4.947, 11.297], [8.194, 3.491, 10.849], [3.814, 0.082, 8.571], [1.738, 9.137, 7.648], [0.086, 5.358, 9.74], [9.527, 0.017, 12.563], [5.415, 6.405, 10.989], [4.697, 0.443, 13.023], [5.565, 9.895, 12.149], [0.465, 4.179, 5.983], [3.65, 2.209, 5.706], [5.484, 8.35, 12.739], [7.356, 10.071, 24.493], [2.108, 3.06, 24.511], [7.251, 8.147, 20.211], [2.108, 10.064, 24.498], [4.551, 6.557, 24.56], [2.472, 8.457, 20.402], [5.98, 3.06, 23.019], [9.795, 3.064, 24.557], [7.355, 3.067, 24.487], [0.735, 10.065, 23.027], [9.797, 6.567, 24.55], [1.293, 6.568, 20.829], [3.663, 7.506, 19.112], [3.562, 10.085, 20.433], [3.471, 3.091, 20.831], [4.774, 3.112, 19.258], [7.286, 4.863, 20.463], [2.108, 6.567, 24.509], [4.551, 3.055, 24.554], [0.737, 3.066, 23.036], [2.129, 4.664, 20.411], [9.094, 0.978, 19.671], [10.12, 4.815, 22.741], [10.216, 1.342, 15.82], [2.144, 8.312, 22.547], [3.565, 1.728, 18.695], [6.586, 10.016, 20.729], [10.042, 10.347, 17.136], [7.392, 8.314, 22.542], [10.302, 6.784, 19.074], [10.118, 8.316, 22.735], [3.542, 4.818, 18.894], [2.147, 4.817, 22.554], [8.65, 8.315, 24.124], [3.4, 1.307, 24.132], [7.298, 1.418, 20.32], [6.171, 4.741, 18.769], [7.394, 4.822, 22.538], [2.499, 1.27, 20.375], [4.551, 10.057, 24.557], [0.568, 4.746, 19.076], [9.797, 10.065, 24.55], [8.647, 1.315, 24.121], [7.391, 1.316, 22.535], [3.008, 0.154, 15.325], [6.404, 7.72, 18.454], [10.119, 1.318, 22.737], [4.864, 1.308, 22.735], [6.097, 3.092, 20.944], [1.063, 1.295, 18.932], [4.869, 4.811, 22.744], [3.4, 8.307, 24.133], [9.054, 8.606, 19.445], [4.974, 6.308, 18.233], [8.647, 4.815, 24.124], [10.4, 10.078, 19.04], [5.981, 10.061, 23.024], [0.999, 10.05, 20.901], [1.139, 8.408, 18.847], [8.674, 2.147, 14.729], [2.144, 1.32, 22.547], [4.867, 8.309, 22.742], [6.101, 6.558, 20.928], [7.357, 6.566, 24.503], [6.269, 3.91, 14.58], [0.738, 6.566, 23.032], [5.986, 6.561, 23.029], [3.403, 4.808, 24.137], [10.199, 2.805, 19.177], [1.34, 2.27, 15.177], [3.632, 3.905, 15.0], [10.055, 6.615, 17.223], [6.287, 1.808, 18.722], [0.944, 3.021, 20.909], [9.882, 2.78, 17.239], [4.917, 10.213, 17.575], [5.06, 1.738, 15.42], [6.723, 1.724, 14.485], [8.522, 3.344, 20.123], [3.141, 7.246, 12.08], [8.07, 4.718, 16.59], [8.369, 8.386, 15.991], [0.238, 10.145, 14.674], [3.098, 1.614, 14.191], [8.593, 6.275, 20.064], [8.229, 7.172, 10.532], [1.581, 4.616, 16.487], [1.666, 8.33, 16.07], [4.854, 5.923, 13.601]]}, "structure_after_r2SCAN": {"cell_angstrom": [10.5, 10.5, 30.0], "elements": "Si O O Si O O O O O O O O O O Si O O O O Si O Si O Si O O O Si O O Si O Si Si O O O O O Si O O Si Si Si Si Si O O O O O O Si Si O O O Si Si Si Si O O O O O O Si Si O O O O Hf O O Hf Hf O O Hf O O O O O Hf Hf O O Hf Hf O O Hf O O O O O Hf O O O Hf Hf Hf O O Hf O O O Hf O O O O O O O O Hf O Hf Hf Hf Hf O O O O O O O O Hf Hf Hf Hf O O O O O O Rb O U O O Rb Rb O U O Rb Rb Rb O", "tags": "10011111001101001000000010101101100110010001010000011001001111001111100122122122222111111222112121112121222112121222112211221121211122121222111111111111111111111", "positions_angstrom": [[5.411, 4.999, 10.056], [6.033, 1.217, 6.477], [3.886, 8.082, 8.793], [4.743, 6.859, 12.368], [1.697, 0.806, 12.77], [1.136, 8.772, 12.441], [9.781, 0.746, 10.173], [6.772, 4.202, 10.548], [4.447, 2.524, 8.204], [1.002, 2.716, 5.44], [3.633, 2.802, 12.555], [7.969, 2.022, 11.556], [8.086, 0.843, 8.163], [1.58, 7.816, 10.004], [3.244, 1.565, 8.734], [6.092, 9.52, 8.009], [1.52, 3.898, 11.451], [9.304, 9.105, 8.212], [6.905, 5.936, 6.206], [1.547, 9.244, 6.044], [5.449, 5.414, 8.456], [9.769, 4.477, 8.673], [0.288, 3.91, 7.573], [2.596, 6.413, 6.167], [7.1, -0.086, 12.423], [10.462, 9.365, 5.765], [7.944, 9.785, 10.298], [6.982, 0.121, 7.18], [0.631, 6.314, 12.023], [4.011, 4.28, 10.415], [2.14, 1.703, 6.055], [9.285, 4.352, 11.743], [5.04, 4.676, 14.809], [4.805, 9.402, 8.98], [7.857, 9.764, 6.111], [8.917, 3.33, 9.395], [5.225, 5.59, 16.185], [8.753, 5.523, 7.983], [1.642, 5.239, 5.569], [2.991, 3.246, 11.177], [5.622, 3.816, 6.305], [9.032, 7.354, 6.148], [8.516, 5.862, 6.419], [8.481, 0.404, 11.452], [4.952, 2.414, 6.653], [0.579, 10.184, 13.067], [9.152, 8.893, 6.577], [4.192, 6.049, 6.148], [2.104, 0.169, 5.503], [2.278, 7.878, 5.462], [9.487, 4.816, 5.558], [2.788, 1.981, 10.192], [7.166, -0.055, 15.291], [5.515, 5.344, 6.82], [2.284, 7.912, 8.544], [5.198, 9.625, 10.549], [2.138, 6.531, 7.722], [2.01, 1.713, 7.691], [8.931, 10.386, 9.146], [1.67, 7.531, 11.612], [0.286, 4.9, 11.308], [8.2, 3.444, 10.845], [3.814, 0.082, 8.571], [1.738, 9.137, 7.648], [0.097, 5.323, 9.755], [9.58, -0.072, 12.513], [5.458, 6.354, 10.969], [4.749, 0.358, 13.004], [5.599, 9.808, 12.138], [0.465, 4.179, 5.983], [3.65, 2.209, 5.706], [5.488, 8.264, 12.723], [7.664, 9.767, 24.42], [2.416, 2.756, 24.438], [7.532, 7.848, 20.162], [2.416, 9.76, 24.426], [4.859, 6.253, 24.487], [2.736, 8.178, 20.331], [6.288, 2.756, 22.946], [10.103, 2.76, 24.484], [7.663, 2.763, 24.414], [1.043, 9.761, 22.954], [10.105, 6.263, 24.478], [1.586, 6.285, 20.751], [3.932, 7.242, 19.029], [3.827, 9.806, 20.321], [3.763, 2.79, 20.754], [5.059, 2.822, 19.178], [7.561, 4.566, 20.394], [2.416, 6.263, 24.436], [4.859, 2.75, 24.482], [1.045, 2.762, 22.963], [2.417, 4.375, 20.351], [9.387, 0.69, 19.679], [10.428, 4.51, 22.668], [10.301, 1.148, 15.852], [2.452, 8.008, 22.474], [3.814, 1.481, 18.588], [6.875, 9.713, 20.666], [10.179, 10.125, 17.112], [7.7, 8.01, 22.469], [10.571, 6.506, 19.028], [10.427, 8.012, 22.662], [3.833, 4.555, 18.852], [2.455, 4.513, 22.481], [8.958, 8.011, 24.051], [3.708, 1.003, 24.059], [7.571, 1.121, 20.265], [6.461, 4.453, 18.676], [7.702, 4.518, 22.465], [2.77, 0.992, 20.285], [4.859, 9.753, 24.484], [0.841, 4.463, 19.039], [10.105, 9.761, 24.477], [8.955, 1.011, 24.048], [7.699, 1.011, 22.462], [3.087, 0.005, 15.224], [6.682, 7.442, 18.389], [10.427, 1.014, 22.664], [5.172, 1.004, 22.663], [6.37, 2.798, 20.864], [1.318, 1.015, 18.837], [5.177, 4.507, 22.672], [3.708, 8.003, 24.06], [9.322, 8.316, 19.375], [5.242, 6.037, 18.198], [8.955, 4.51, 24.051], [10.658, 9.797, 18.998], [6.29, 9.756, 22.952], [1.28, 9.758, 20.82], [1.402, 8.132, 18.759], [8.734, 1.98, 14.796], [2.452, 1.015, 22.474], [5.176, 8.004, 22.669], [6.363, 6.252, 20.841], [7.665, 6.262, 24.43], [6.379, 3.739, 14.467], [1.046, 6.261, 22.96], [6.294, 6.257, 22.957], [3.711, 4.504, 24.064], [10.459, 2.521, 19.164], [1.438, 2.099, 15.203], [3.749, 3.737, 14.936], [10.264, 6.36, 17.18], [6.568, 1.494, 18.652], [1.244, 2.718, 20.836], [10.036, 2.582, 17.241], [5.104, 9.917, 17.539], [5.177, 1.582, 15.398], [6.804, 1.545, 14.42], [8.794, 3.043, 20.107], [3.163, 7.111, 12.059], [8.295, 4.504, 16.458], [8.423, 8.2, 16.196], [0.289, 10.022, 14.627], [3.169, 1.535, 14.193], [8.869, 5.986, 20.019], [8.267, 7.185, 10.759], [1.743, 4.46, 16.472], [1.754, 8.16, 15.959], [4.919, 5.792, 13.556]]}, "run_times": ["melt and quench of 2 cells with the learned potential PET-MAD, 64 runs (161 atoms): 2,244 to 7,553 s each on 4 vCPUs (AMD EPYC, Intel Xeon).", "r²SCAN relaxation, 122 runs (161 atoms): 326 to 2,683 s each on 16 vCPUs (AMD EPYC, Intel Xeon).", "HSE06 single point, 2 runs (161 atoms): 611 to 837 s each on 16 vCPUs (AMD EPYC)."]}